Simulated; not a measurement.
{"formula": "ErMoO4Cl", "space_group": "C2/m", "property": "point defect", "of": {"defect": "Er on Mo's site"}, "method": {"name": "r²SCAN supercell at one k-point, searched from several starting structures in PBEsol, corrected for its size, and set against HSE06's band edges, with the 4f electrons of Er held in the core, as many as Er³⁺ has", "program": "VASP 6.6.1, with our DFT code for the band edges and the permittivity, and pydefect 0.10.1 for the correction", "known_error": "This sort of defect wasn't checked systematically, but donors' levels deeper than 0.1 eV were 0.4 eV from measured ones on average, and anion vacancies' 0.6 eV; any level at which the 4f shell of Er gains or loses an electron is missing, and so is any charge that needs one; formation energies were 0.5 eV off for Schottky and Frenkel pairs, nearly all in halides, and a like calculation of neutral oxygen vacancies was 0.8 eV off."}, "notes": ["Charges from +1 to −3 were calculated, in a supercell of 56 atoms whose images lie 9.9 Å apart. There, at one mean-value k-point, away from Γ, VASP relaxed 19 defect structures with PBEsol, and then, with r²SCAN, the best at each charge that the defect held. A relaxation stops, often at its first step in the second functional, once it is predicted to gain under 4 meV more in the first or 8 meV in the second, and that gain is counted. One that runs out of steps may have up to 50 meV left. The size correction (after Kumagai and Oba) uses a static permittivity of 8.2 to 10.2 by axis.", "Aligned by the mean electrostatic potential, HSE06's valence-band top lies 0.51 eV below r²SCAN's, and its conduction-band bottom 0.34 eV above r²SCAN's, whose gap is 2.91 eV with the supercell's settings. The 4f electrons of Er are held in the core, so any band edge, level or trapping that they would bring is left out. Unless it is said below, a deep level stays put while those edges move, so its depth changes by that edge's shift.", "Cl₂ and O₂ are taken as no richer than at 1000 K and 1 bar, and all else is at 0 K.", "The remaining notes are on the crystal's structure and ground state.", "Er is calculated as trivalent, with its 4f electrons held in the core, so their moment and levels are left out. Its PAW file is pslibrary's, regenerated with an added f projector that was set by agreement with VASP.", "The gap in r²SCAN is usually too narrow, but the 4f levels that are left out, above all Pr's and Tb's, can really lie inside a wide gap, and make the real one narrower still."], "caution": "Some of these results are doubtful; see the notes after them.", "values": {"host_band_gap_eV": 3.76, "stable_charges": null, "transition_levels": [{"charges": "+1/0", "above_valence_band_eV": 0.5, "below_conduction_band_eV": 3.26}, {"charges": "0/-1", "above_valence_band_eV": null, "below_conduction_band_eV": null}, {"charges": "-1/-2", "above_valence_band_eV": null, "below_conduction_band_eV": null}, {"charges": "-2/-3", "above_valence_band_eV": 2.16, "below_conduction_band_eV": 1.6}], "formation_energy_with_fermi_level_at_valence_band_top_eV": {"+1": 5.93, "0": 6.42, "-1": null, "-2": 10.24, "-3": 12.4}, "formation_energy_with_fermi_level_in_mid_gap_eV": null, "growth_for_these_energies": {"favours_the_defect": "most", "chemical_potentials_from_elements_at_0_K_eV": {"Er": -7.39, "Mo": -3.04}, "in_equilibrium_with": ["Cl₂ gas at 1000 K and 1 bar", "solid Er₂MoO₆ from the Materials Project"]}, "opposite_growth": {"chemical_potentials_from_elements_at_0_K_eV": {"Er": -6.94, "Mo": -1.52}, "in_equilibrium_with": ["Cl₂ gas at 1000 K and 1 bar", "solid MoO₂ from the Materials Project"], "adds_to_formation_energy_eV": 1.07}, "unpaired_electrons_outside_4f_shells": {"+1": 0, "0": 1, "-1": 0, "-2": 1, "-3": 0}}, "structure": {"cell": {"a": 10.157, "b": 7.162, "c": 6.785, "beta": 107.41}, "sites": [["Er", "4i", 0.2229, 0, 0.1105], ["Mo", "4i", 0.3626, 0, 0.7314], ["O", "4i", 0.2954, 0, 0.4636], ["O", "4i", 0.4569, 0, 0.1989], ["O", "8j", 0.2006, 0.309, 0.1534], ["Cl", "4i", 0.0093, 0, 0.7645]], "relaxed_in": "r²SCAN", "starting_structure": "a calculated one from the Materials Project"}, "ground_state": {"method": "r²SCAN", "program": "our DFT code", "energy_above_hull_meV_per_atom": 0, "magnetic_order_without_4f_moments": "none"}, "notes_on_the_results": {"notes": ["At a charge of −3, it has 4 O at 2.03 to 2.11 Å, where Mo had 4 O at 1.74 to 1.79 Å, and one O atom has moved 0.8 Å away from the defect's site. At a charge of −2, with one unpaired electron and 80% of the atoms' spin on one O, it has 4 O at 2.04 to 2.20 Å, where Mo had 4 O at 1.74 to 1.79 Å, and one O atom has moved 0.7 Å away from the defect's site. At a charge of 0, with one unpaired electron and 95% of the atoms' spin on two O, it has 4 O at 2.03 to 2.35 Å and 1 Cl at 2.79 Å, where Mo had 4 O at 1.74 to 1.79 Å, and lies 1.0 Å off the site, and one O atom has moved 1.4 Å off its site, and two O have formed a bond of 1.36 Å. At a charge of +1, it has 4 O at 2.03 to 2.37 Å and 1 Cl at 2.77 Å, where Mo had 4 O at 1.74 to 1.79 Å, and lies 0.6 Å off the site, and 2 Cl atoms have moved 1.1 to 1.3 Å off their sites, and one Cl and one O have formed a bond of 1.68 Å.", "At a charge of −1 it or the atoms near it can rearrange, but the best such structure that was found misses being stable by 0.30 eV where it comes nearest: it has 4 O at 2.06 to 2.22 Å and 1 Cl at 2.73 Å, where Mo had 4 O at 1.74 to 1.79 Å, and lies 0.8 Å off the site, and one O atom has moved 1.1 Å off its site, and two O have formed a bond of 1.49 Å.", "The following capture's numbers are only for information, and aren't settled, since the energy of one of its two charges isn't. At a charge of −1 the defect can capture an electron from the conduction-band bottom, which frees 2.15 eV. Its luminescence isn't settled, since with the atoms held the charge of −2 didn't stay on the defect, so these numbers are only for information. The atoms then move, by 21.7 amu^½ Å in mass-weighted distance, and give 2.62 eV to phonons, which is more than that, so it gives off no light. By the forces that set off that motion, the phonons' mean energy is 18 meV, and so the Huang–Rhys factor is 142. The two states' parabolas cross 0.02 eV up, which is the classical barrier to capture without light. Any error in HSE06's gap passes into these energies. This capture is at the level (−1/−2), 1.61 eV above the valence-band top and 2.15 eV below the conduction-band bottom. That isn't among the levels above, since the state at a charge of −1 misses being stable by 0.30 eV where it comes nearest. In that state, it has 4 O at 2.06 to 2.22 Å and 1 Cl at 2.73 Å, where Mo had 4 O at 1.74 to 1.79 Å, and lies 0.8 Å off the site, and one O atom has moved 1.1 Å off its site, and two O have formed a bond of 1.49 Å.", "The closed shell at a charge of −1 came out unstable beside a stable open one, from whose structure it wasn't started. So a lower form or spin of it may have been missed, and its energy and levels aren't settled. That charge may be the lowest in mid-gap, so the energy there isn't settled.", "These numbers aren't settled, and are only for information. The charges that came out stable are +1, 0, −2 and −3. With the Fermi level at the valence-band top, the formation energy came out at 8.64 eV at a charge of −1. Counted from the valence-band top, the runs put the level (0/−2) at 1.91 eV. In mid-gap the formation energy came out at 6.42 eV.", "The size correction reaches 1.8 eV, so the energy at a charge of −3 is less sure. The level (+1/0) lies inside r²SCAN's own valence band, and would leave the gap if it moved with that edge to HSE06's. By this method, the last hole at a charge of +1 is bound hardly more deeply, if at all, than one that traps itself in the perfect crystal, which gains 0.87 eV with its self-interaction avoided. So it may belong or pass to the host, and that charge may not be stable. This Er has no valence electron left to give once the defect's charge is −3, so at +1 the further holes are on the host's atoms. Only the nearest neighbours are listed, so longer bonds may be left out. In such a compound of Mo, HSE06's gap may be too wide as well as too narrow, and the levels' depths err with it. The edges' error also passes into the formation energies of charged states, and of those with a shallow or localised carrier."]}, "run_times": {"this_property": ["Our DFT code, r²SCAN single point (14 atoms, 48 k-points): 9 s on 4 vCPUs (AMD EPYC).", "Our DFT code, HSE06 single point with band energies (14 atoms, 48 k-points, bands at 5 k-points): 2.3 min on 16 vCPUs (AMD EPYC).", "Our DFT code, r²SCAN single point with band energies (14 atoms, 84 k-points, bands at 4 k-points): 12 s on 4 vCPUs (AMD EPYC).", "Our DFT code, r²SCAN DFPT Γ-point phonons, permittivity and Born charges with their ground state (14 atoms, 48 k-points): 4.8 min on 16 vCPUs (AMD EPYC).", "pydefect, finite-size charge corrections, 23 runs: 2 to 4 s each on 4 vCPUs, summing to 58 s.", "Its runs, timed or not, include those on the perfect crystal, and any on an element, but not those behind its hull of competing phases."]}}